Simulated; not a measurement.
{"formula": "Bi2(SO4)3", "space_group": "C2/c", "property": "dielectric response", "method": {"name": "r²SCAN perturbation theory, at 0 K", "program": "dft", "known_error": "In our tests of r²SCAN on salts of Pb or Bi, without spin–orbit coupling, the static permittivity was typically 17% from the measured one and up to 68% (12 crystals), and no electronic permittivity under 10 was compared with a measurement."}, "notes": ["The indices and the reflectance, at normal incidence, hold well below the gap and above the vibrations, and the polarisability is by Clausius and Mossotti's relation. A single permittivity is a mean over directions, and the single index and the reflectance follow from the mean electronic permittivity. The principal indices are listed lowest first, and the birefringence is their spread.", "Tensors have x along a and y in the plane of a and b, and a Born tensor is that of the atom at its site's listed position, with a row for each direction of the field. An element's sites are numbered in the structure's order.", "The listed frequencies are harmonic, at Γ and transverse, with each degenerate set given once. Stability away from Γ wasn't calculated.", "The remaining notes are on the crystal's structure and ground state.", "With spin–orbit coupling a gap in r²SCAN is usually too narrow, so it needn't be nearer the real one than the gap without."], "caution": "The crystal's structure or ground state is in some doubt; see the notes after the results.", "values": {"static_permittivity": 19.4, "electronic_permittivity": 3.21, "ionic_permittivity": 16.2, "refractive_index": 1.79, "principal_refractive_indices": [1.752, 1.79, 1.828], "birefringence": 0.075, "reflectance_below_the_gap": 0.08, "electronic_polarisability_Å3_per_formula_unit": 24.6, "static_permittivity_tensor": [[18.8, 0, -2.8], [0, 16.1, 0], [-2.8, 0, 23.4]], "electronic_permittivity_tensor": [[3.15, 0, 0.12], [0, 3.2, 0], [0.12, 0, 3.26]], "born_charges_e": [{"site": "Bi", "mean": 4.96, "tensor": [[4.75, 0.36, 0.01], [0.38, 5.01, -0.05], [0.19, -0.41, 5.11]]}, {"site": "S1", "mean": 4.03, "tensor": [[5.37, 0, 2.02], [0, 2.59, 0], [-0.35, 0, 4.14]]}, {"site": "S2", "mean": 4.03, "tensor": [[3.35, 0.08, 0.31], [-0.3, 4.8, 0.17], [0.87, -0.38, 3.93]]}, {"site": "O1", "mean": -1.72, "tensor": [[-1.91, -0.15, -1.27], [-0.01, -0.84, -0.36], [-0.75, -0.55, -2.4]]}, {"site": "O2", "mean": -1.93, "tensor": [[-3.16, -1.06, 0.29], [-0.62, -1.01, 0.35], [0.59, 0.38, -1.63]]}, {"site": "O3", "mean": -1.9, "tensor": [[-0.96, -0.52, -0.12], [-0.81, -3.66, -0.72], [-0.35, -0.96, -1.08]]}, {"site": "O4", "mean": -1.71, "tensor": [[-0.9, -0.47, -0.28], [-0.49, -2.93, -1.06], [-0.3, -0.73, -1.31]]}, {"site": "O5", "mean": -1.95, "tensor": [[-1.54, -0.4, 0.14], [-0.36, -1.52, 0.84], [0.11, 0.75, -2.8]]}, {"site": "O6", "mean": -1.78, "tensor": [[-2.32, -0.27, -0.09], [-0.4, -1.16, 0.29], [-0.18, 0.3, -1.88]]}], "infrared_active_frequencies_cm-1": [44, 62, 74, 76, 89, 107, 113, 128, 133, 134, 145, 150, 165, 176, 189, 192, 203, 206, 211, 228, 237, 406, 408, 422, 458, 467, 483, 569, 583, 590, 594, 594, 606, 627, 640, 649, 980, 984, 987, 1002, 1011, 1047, 1077, 1097, 1102, 1142, 1167, 1200], "permittivity_that_each_adds": [1.37, 0.08, 3.92, 2.33, 0.16, 1.96, 0.15, 1.94, 0.44, 0.47, 0.91, 0.6, 0.02, 0.03, 0.15, 0.26, 0.07, 0.05, 0.01, 0.14, 0.22, 0.0, 0.0, 0.01, 0.0, 0.03, 0.0, 0.02, 0.03, 0.01, 0.0, 0.02, 0.0, 0.11, 0.0, 0.0, 0.01, 0.03, 0.0, 0.19, 0.02, 0.08, 0.12, 0.09, 0.04, 0.07, 0.08, 0.01], "other_optical_frequencies_cm-1": [32, 52, 56, 62, 69, 86, 101, 103, 103, 109, 123, 135, 141, 145, 159, 170, 171, 188, 193, 196, 206, 214, 232, 232, 411, 418, 429, 454, 473, 484, 569, 585, 594, 596, 601, 605, 632, 638, 643, 978, 988, 997, 997, 1034, 1044, 1059, 1080, 1107, 1145, 1153, 1200], "highest_polar_longitudinal_frequency_cm-1": 1255}, "structure": {"cell": {"a": 17.426, "b": 6.807, "c": 8.354, "beta": 101.53}, "sites": [["Bi", "8f", 0.1498, 0.1051, 0.0527], ["S", "4e", 0, 0.9295, 0.25], ["S", "8f", 0.189, 0.4088, 0.6937], ["O", "8f", 0.0214, 0.1906, 0.8993], ["O", "8f", 0.0693, 0.0559, 0.2439], ["O", "8f", 0.1425, 0.409, 0.166], ["O", "8f", 0.1517, 0.2544, 0.5847], ["O", "8f", 0.1982, 0.3522, 0.8698], ["O", "8f", 0.2285, 0.056, 0.3261]], "relaxed_in": "r²SCAN", "starting_structure": "a calculated one from the Materials Project"}, "ground_state": {"method": "r²SCAN", "program": "dft", "energy_above_hull_meV_per_atom": 0, "magnetic_order": "none"}, "notes_on_the_results": {"notes": ["Of the 16.2 that the ions add to the mean permittivity, 3.92 comes from the vibration at 74 cm⁻¹ (kinetic energy 57% O, 25% Bi and 18% S), 2.33 from that at 76 cm⁻¹ (50% Bi and 41% O) and 1.96 from that at 107 cm⁻¹ (69% O, 19% S and 12% Bi). The lowest vibration that adds 0.1 or more is at 44 cm⁻¹ (47% O and 45% Bi), and adds 1.37. The polar vibrations' mean frequency, weighted by what each adds and taken over inverse squares, is 84 cm⁻¹.", "The lowest optical vibration's kinetic energy is 71% Bi and 28% O, and the highest one's 57% O and 43% S.", "The structure's symmetry forbids piezoelectricity.", "The remaining notes are on the crystal's structure and ground state.", "Learned potentials relaxed some other structures of this formula and put them higher, and DFT didn't calculate them, so one may still be lower.", "Without spin–orbit coupling, a wide gap in r²SCAN of an oxide of Bi is typically within about 10% of the measured edge of absorption."]}, "run_times": {"this_property": ["r²SCAN DFPT Γ-point phonons, permittivity and Born charges with their ground state (34 atoms, 30 k-points, 240-point k-mesh for the field's response in a reduced basis): 20 min on 16 vCPUs (AMD EPYC)."]}}